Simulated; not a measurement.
{"material": "amorphous Nb₀.₇Y₀.₃O₂.₂ on InGaAs₂", "family": "amorphous insulators on silicon, germanium and other cubic channels", "design": {"channel": "InGaAs2", "host": "Nb", "guest": "Y", "share": 0.3, "nitrogen": 0}, "what": "band alignment of amorphous Nb₀.₇Y₀.₃O₂.₂ and InGaAs₂(001), as the mean of 10 stacks", "method": "A stack is periodic, with two abrupt interfaces on InGaAs₂(001), and has no native oxide, interlayer, hydrogen or fixed charge. Both of the channel's faces end in Ga and In. The insulator has just enough extra anions to take the electrons of the faces' cut bonds. The channel is an unstrained, ordered cell of eight atoms, and not a random alloy. The insulator was melted and quenched between the faces by the learned potential PET-MAD, with every mass set to 25 u, under restraints that keep the channel whole, its back bonds free of anions, the anions apart and the film unpolarised. Then r²SCAN relaxed it for up to about eight steps at one k-point, with the channel's inner planes held, and lined up the two sides by the potentials at their atoms. The insulator's edges are medians over 6 cells of the glass alone, which PET-MAD quenched and r²SCAN relaxed. They are from PBE0 with 1/ε∞ of exact exchange, in one snapshot of PET-MAD's zero-point and 300 K vibrations. The channel's edges are HSE06's at r²SCAN's lattice, with the valence edge raised as spin–orbit coupling raises r²SCAN's. The code is our DFT code, but for the channel's lattice and spin–orbit shift and the glass's ε∞, which are VASP's. The optical permittivity is from r²SCAN in VASP.", "check_against_measurements": {"summary": "This method failed its check, against internal photoemission from one group on 12 channels and photoemission from seven groups on silicon. Between channels, a change in the insulator's conduction edge over the channel's valence edge was 0.68 eV off (root mean square), where 0.5 was allowed and predicting no change gives 0.70. A change of insulator was 0.69 eV off for electrons, against 0.64, and 0.87 for holes, against 0.92. Without silica, both were about twice as far off as predicting no change. Against internal photoemission, the conduction edges of insulators other than silica lay 0.5 eV too low on silicon, on average, and 0.5 eV too high on germanium. Barriers for holes were 0.7 eV too high on average, and Al₂O₃'s and HfO₂'s on silicon 0.9 to 2.3 eV too high. Nine of the alloy channels weren't compared, SiGe among them. The channel's gap, which the barrier for electrons subtracts, is unchecked, as are the density, the permittivity and the bonds.", "properties": {}}, "caveats": ["The potential feels no long-range field, and it sets where the ions near the interface end up, and so the interface's dipole. Melting eight pairs again in r²SCAN moved their mean barriers by up to 0.7 eV, and the standard errors leave that out.", "A stack has a gap if r²SCAN gives it over 0.3 eV at its one k-point. The others are averaged in, and the mean is unsound if they are the majority.", "By our own rule, a cell is partly crystallised if its cations' strongest Bragg peak is over half a perfect crystal's. Glassy ones have 0.15 to 0.4 of it, and some lie between.", "The hybrid's gaps of these glasses can miss those of real films by about 2 eV either way. Silica's is 9.9 eV against a measured 8.9 (Afanas'ev and Stesmans, 2000)."], "percent_of_stacks_with_a_gap": 100.0, "channel_gap_ev": 0.52, "values": {"electron_barrier_ev": 1.833, "hole_barrier_ev": 3.016, "insulator_gap_ev": 5.37}, "standard_errors_of_sampling": {"electron_barrier_ev": 0.089, "hole_barrier_ev": 0.071, "insulator_gap_ev": 0.067}, "standard_deviation_between_stacks_ev": 0.168, "with_the_glass_edges_from": {"r2scan": {"electron_barrier_ev": 1.137, "hole_barrier_ev": 2.053}, "hse06": {"electron_barrier_ev": 1.441, "hole_barrier_ev": 2.766}, "dielectric_dependent_pbe0_at_rest": {"electron_barrier_ev": 1.886, "hole_barrier_ev": 3.216}}, "partly_crystallised_but_counted_with_the_rest": {"stacks": "0 of 10", "cells_of_the_glass": "0 of 6"}, "definitions": "The barrier for holes is the channel's valence edge less the insulator's, and that for electrons is the insulator's conduction edge less the channel's. By our own rule, the glass's valence edge passes over one filled level for every 20 anions, which in oxides usually puts it 0.2 to 0.7 eV under the highest, and with nitrogen can put it further. Its conduction edge passes over up to as many empty levels that are spread over fewer than ten atoms.", "run_times": ["r²SCAN and HSE06 on the channel's crystal in our DFT code (8 atoms): 279 s on 16 vCPUs (AMD EPYC).", "melt, quench and vibrations of the glass with PET-MAD, 6 runs (96 atoms): 1,272 to 2,808 s each on 4 vCPUs (AMD EPYC, Intel Xeon).", "r²SCAN relaxation of the glass in our DFT code, 6 runs (96 atoms): 210 to 932 s each on 16 vCPUs (AMD EPYC, Intel Xeon).", "levels of the glass in our DFT code, once with HSE06 and twice with dielectric-dependent PBE0, 6 runs (96 atoms): 235 to 480 s each on 16 vCPUs (AMD EPYC, Intel Xeon).", "melt and quench of the insulator on the channel with PET-MAD, 10 runs (228 atoms): 1,077 to 1,398 s each on 16 vCPUs (AMD EPYC).", "r²SCAN relaxation of the stack in our DFT code, 10 runs (228 atoms): 304 to 681 s each on 16 vCPUs (AMD EPYC, Intel Xeon)."]}